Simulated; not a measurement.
{"formula": "KTlReBr6", "space_group": "P-31c", "property": "band gap", "method": {"name": "HSE06, without phonons or spin–orbit coupling", "program": "dft", "known_error": "In our one test on a magnet of a 4d or 5d metal HSE06's gap was about 2 eV wider than the measured one, and in 44 magnetic insulators of 3d metals it missed by 0.7 eV on average."}, "notes": ["HSE06's band edges were sought on its k-mesh, at points where the ground state's bands lie at or near their edges, and where its own levels pointed to a narrower gap. So a place that symmetry doesn't fix is usually taken from those bands, and is only rough.", "Excitations within a partly filled d shell can absorb light far below this gap.", "Spin–orbit coupling, which is left out, may change this gap.", "Coordinates of k are in the reciprocal axes of the conventional cell.", "The remaining notes are on the crystal's structure and ground state.", "The magnetic orders were compared without spin–orbit coupling, which is strong on Re, and can change which is lowest.", "r²SCAN+rVV10 can choose the wrong magnetic order, or give one to a crystal that really has none."], "values": {"band_gap_eV": 2.69, "gap_type": "indirect", "valence_top_at": "near k = (0.33, 0.33, 0.22)", "conduction_bottom_at": "L", "least_direct_gap_eV": 2.74, "least_direct_gap_at": "Γ", "band_gap_with_spin_orbit_eV": null}, "structure": {"cell": {"a": 7.769, "c": 11.914}, "sites": [["K", "2c", "1/3", "2/3", 0.25], ["Tl", "2b", 0, 0, 0], ["Re", "2d", "2/3", "1/3", 0.25], ["Br", "12i", 0.0694, 0.4028, 0.627]], "relaxed_in": "r²SCAN+rVV10", "starting_structure": "a calculated one from the Alexandria database"}, "ground_state": {"method": "r²SCAN+rVV10", "program": "dft", "energy_above_hull_meV_per_atom": 90, "band_gap_eV": 1.82, "band_gap_with_spin_orbit_eV": 1.49, "magnetic_order": "antiferromagnetic"}, "notes_on_the_results": {"notes": ["HSE06 with spin–orbit coupling isn't set up here for magnets. The change that the coupling makes in r²SCAN+rVV10 would leave a gap of 2.37 eV, but what it does to this partly filled shell there needn't hold in HSE06."]}, "run_times": {"this_property": ["HSE06 single point with band energies (18 atoms, 18 k-points, bands at 4 k-points, spin-polarised): 5.3 min on 16 vCPUs (Intel Xeon)."]}}